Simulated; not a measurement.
{"formula": "C11H6As2Fe3O9", "space_group": "Cmc2_1", "property": "Mössbauer parameters", "of": {"nucleus": "57Fe"}, "method": {"name": "r²SCAN+rVV10", "program": "dft", "known_error": "In our tests its isomer shifts missed 37 measured ones by 0.07 mm/s on average, and its splittings were typically a quarter off, but far more in FeSi, FeP and FeSe and where d orbitals are nearly degenerate."}, "notes": ["The parameters are for atoms at rest. Velocities are for the γ ray of 14.41 keV. The splitting has the sign of eQVzz, for the excited level's tabulated quadrupole moment Q of +160 mb (Stone, IAEA, INDC(NDS)-0833, 2021). A site's number counts its element's sites in the structure's order.", "The isomer shift is against α-iron, at room temperature, from the density at the nucleus by a straight line that is fitted to the measured shifts of 37 sites.", "Where the asymmetry is near 1, the signs and Vzz's axis say little.", "The remaining notes are on the crystal's structure and ground state.", "In a crystal of molecules, the gap in r²SCAN+rVV10 was typically 35 to 45% narrower than by G₀W₀ in our tests."], "structure": {"cell": {"a": 10.589, "b": 12.189, "c": 12.783}, "sites": [["Fe", "4a", 0, 0.0601, 0], ["Fe", "4a", 0, 0.2714, 0.0718], ["Fe", "4a", 0, 0.3276, 0.8652], ["H", "8b", 0.1418, 0.315, 0.3829], ["H", "8b", 0.155, 0.345, 0.5194], ["H", "8b", 0.1609, 0.2061, 0.4751], ["C", "4a", 0, 0.0238, 0.3889], ["C", "4a", 0, 0.2696, 0.7403], ["C", "4a", 0, 0.4145, 0.0762], ["C", "8b", 0.1237, 0.0012, 0.0738], ["C", "8b", 0.1245, 0.4231, 0.8512], ["C", "8b", 0.128, 0.2479, 0.1555], ["C", "8b", 0.1849, 0.2907, 0.4565], ["As", "8b", 0.1325, 0.1997, 0.9425], ["O", "4a", 0, 0.0792, 0.3162], ["O", "4a", 0, 0.2302, 0.6588], ["O", "4a", 0, 0.4916, 0.5883], ["O", "8b", 0.2068, 0.0358, 0.6193], ["O", "8b", 0.2073, 0.483, 0.8418], ["O", "8b", 0.2117, 0.2304, 0.2106]], "relaxed_in": "r²SCAN+rVV10", "starting_structure": "a measured one from the Crystallography Open Database"}, "values": {"sites": {"Fe1": {"isomer_shift_mm_per_s": -0.23, "quadrupole_splitting_mm_per_s": -0.49, "Vzz_1e21_V_per_m2": -2.91, "asymmetry": 0.14, "Vzz_axis": "along c"}, "Fe2": {"isomer_shift_mm_per_s": -0.22, "quadrupole_splitting_mm_per_s": -0.79, "Vzz_1e21_V_per_m2": -4.13, "asymmetry": 0.96, "Vzz_axis": "along a"}, "Fe3": {"isomer_shift_mm_per_s": -0.22, "quadrupole_splitting_mm_per_s": -0.57, "Vzz_1e21_V_per_m2": -3.31, "asymmetry": 0.48, "Vzz_axis": "at 49° to its shortest bond (to C)"}}, "mean_isomer_shift_mm_per_s": -0.22}, "ground_state": {"method": "r²SCAN+rVV10", "program": "dft", "energy_above_hull_meV_per_atom": 315, "magnetic_order": "none"}, "notes_on_the_results": {"notes": ["By Löwdin's projections, Fe1's d orbitals hold 6.94 electrons, and dxy + dx²−y² − (dxz + dyz)/2 − dz² is −0.02, with z along the axis of Vzz; Fe2's d orbitals hold 6.97 electrons, and dxy + dx²−y² − (dxz + dyz)/2 − dz² is 0.00, with z along the axis of Vzz; Fe3's d orbitals hold 6.93 electrons, and dxy + dx²−y² − (dxz + dyz)/2 − dz² is −0.02, with z along the axis of Vzz. These counts move charge from anions to cations, so they compare only between sites with like neighbours, and to about 0.03 electron. A positive imbalance makes Vzz more positive, but uneven p orbitals, which aren't counted, often outweigh it."]}, "run_times": {"this_property": ["r²SCAN+rVV10 single point with electric field gradients (62 atoms, 63 k-points): 75 s on 16 vCPUs (Intel Xeon).", "r²SCAN+rVV10 single point (62 atoms, 63 k-points): 1.9 min on 16 vCPUs (Intel Xeon).", "Together these used 50 vCPU-minutes."]}}